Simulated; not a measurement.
{"formula": "LaZnPO", "space_group": "P4/nmm", "property": "point defect", "of": {"defect": "Al on Zn's site"}, "method": {"name": "HSE06 supercell at one k-point, with the atoms held where r²SCAN left them after a search in PBEsol, and corrected for its size", "program": "VASP 6.6.1, with our DFT code for the band gap and the permittivities, and pydefect 0.10.1 for the correction"}, "notes": ["Charges from +1 to −1 were calculated, in a supercell of 64 atoms whose images lie 11.4 Å apart. There, at one mean-value k-point, away from Γ, VASP relaxed eight defect structures with PBEsol, and then, with r²SCAN, the best at each charge that the defect held. A relaxation stops, often at its first step in the second functional, once it is predicted to gain under 4 meV more in the first or 8 meV in the second, and that gain is counted. One that runs out of steps may have up to 50 meV left. The size correction (after Kumagai and Oba) uses a static permittivity of 19 to 26 by axis.", "Only the nearest neighbours are listed, so longer bonds may be left out.", "A shallow level's depth isn't the hybrid's own, since the model takes its mass and permittivity from the study in r²SCAN."], "caution": "Some of these results are doubtful; see the notes after them.", "values": {"host_band_gap_eV": 1.43, "stable_charges": [1, 0], "further_charges_may_be_stable": true, "transition_levels": [{"charges": "+1/0", "above_valence_band_eV": 1.43, "below_conduction_band_eV": 0.0, "kind": "shallow donor"}]}, "structure": {"origin_choice": 2, "cell": {"a": 4.028, "c": 8.94}, "sites": [["La", "2c", 0.25, 0.25, 0.3608], ["Zn", "2a", 0.75, 0.25, 0], ["P", "2c", 0.25, 0.25, 0.8388], ["O", "2b", 0.75, 0.25, 0.5]], "relaxed_in": "r²SCAN", "starting_structure": "a calculated one from the Materials Project"}, "ground_state": {"method": "r²SCAN", "program": "our DFT code", "energy_above_hull_meV_per_atom": 0, "magnetic_order": "none"}, "notes_on_the_results": {"notes": ["VASP then ran HSE06 on two of the defect's structures and on the perfect cell, with the atoms held. Those are the states that were stable in r²SCAN or might become so, and the hybrid hasn't tested any other charge. The valence-band top is the perfect cell's highest level, moved by r²SCAN's step from its k-point to the true top, and the gap of 1.4 eV is HSE06's by our DFT code.", "As the Fermi level rises through the gap, the defect's charge goes from +1 to 0. (+1/0) is shallow: no deeper state of its electron was found, and a hydrogen-like model with a calculated band mass of 0.27 free-electron masses binds it by under 0.01 eV. No negative state was found to be stable in the gap.", "Counting from the valence-band top, the study from r²SCAN's energies, in the same gap, has (+1/0) shallow, under 0.01 eV from the conduction-band bottom by a hydrogen-like model.", "At a charge of +1, it has 4 P at 2.41 Å and 4 Zn at 2.90 Å, where Zn had 4 P at 2.48 Å and 4 Zn at 2.85 Å.", "In HSE06 some of the charge is in a band at a charge of 0, so that state is left out.", "Much of the conduction-band bottom lies on La, whose 4f levels r²SCAN misplaces, so the defect's levels are less sure than usual. At a charge of −1 the extra electrons spread widely from each of the search's usual starting structures that settled in PBEsol, whose conduction band lies too low. So three distorted starting structures were relaxed again at a k-point where that band lies 0.67 eV higher. None gave a settled structure with those electrons localised in the gap. A DX centre isn't ruled out.", "These further numbers aren't settled. A state at a charge of 0 isn't counted, since some of the charge is in a band. If it is counted, then by HSE06's own states, at +1 and 0, (+1/0) lies 0.24 eV inside the conduction band. The energy of so spread an electron depends on the cell. At its one k-point, the perfect crystal's lowest empty level lies 0.54 eV above the conduction-band bottom, and the electron gains up to 0.11 eV by exchange with itself.", "The remaining notes are on the crystal's structure and ground state.", "At its size, the gap in r²SCAN is typically 20 to 40% too narrow, by our tests, and can be under half the real one."], "on_the_method": {"known_error": "Twenty donors' levels were 0.13 eV from measured ones on average, but the eight deeper than 0.1 eV were 0.3 off and the worst 1.2."}}, "run_times": {"this_property": ["Our DFT code, r²SCAN single point (8 atoms, 64 k-points): 7 s on 4 vCPUs (AMD EPYC).", "Our DFT code, HSE06 single point with band energies (8 atoms, 147 k-points, bands at 2 k-points): 52 s on 16 vCPUs (AMD EPYC).", "Our DFT code, r²SCAN single point with band energies (8 atoms, 128 k-points, bands at 4 k-points): 7 s on 4 vCPUs (AMD EPYC).", "Our DFT code, r²SCAN DFPT Γ-point phonons, permittivity and Born charges with their ground state (8 atoms, 144 k-points, 486-point k-mesh for the density and further k-points of its own for the field's response): 33 s on 16 vCPUs (AMD EPYC).", "pydefect, finite-size charge corrections, 8 runs: 2 s each on 4 vCPUs (AMD EPYC), summing to 16 s.", "Its runs, timed or not, include those on the perfect crystal, and the semilocal search for the defect's structures."]}}